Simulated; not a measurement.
{"formula": "Zn2PN3", "space_group": "Cmc2_1", "property": "infrared spectrum", "method": {"name": "r²SCAN, from the harmonic vibrations at Γ and the Born charges", "program": "dft", "known_error": "In our tests of r²SCAN on 200 measured infrared and Raman lines of 41 crystals, half of the frequencies were within 1.6% and nine in ten within 7%, soft ones worst, but no intensity was compared with a measurement."}, "notes": ["By symmetry, the optical modes are 8A2, seen in Raman spectra alone; and 9A1 + 7B1 + 9B2, seen in both Raman and infrared spectra.", "The lines are at their harmonic, transverse frequencies. Stability away from Γ wasn't calculated. Only some are described one by one, mostly the strongest. Intensities are areas, averaged over directions and for a mole of the formula as it's written. A relative one has the largest as 100, and is null where symmetry forbids the line. Brackets give the direction of the field that is absorbed. Only the main shares of the kinetic energy are given. A line with no motion named may still stretch bonds.", "The remaining notes are on the crystal's structure and ground state.", "The gap in r²SCAN is typically 20 to 30% too narrow, by our tests."], "structure": {"cell": {"a": 9.329, "b": 5.448, "c": 4.931}, "sites": [["Zn", "8b", 0.1649, 0.1593, 0], ["P", "4a", 0, 0.3401, 0.4871], ["N", "4a", 0, 0.3811, 0.8335], ["N", "8b", 0.1445, 0.1958, 0.4043]], "relaxed_in": "r²SCAN", "starting_structure": "a calculated one from the Materials Project"}, "values": {"infrared_active_lines": 25, "strongest_line_cm-1": 974, "its_intensity_km_per_mol": 1355, "total_intensity_km_per_mol": 6197, "highest_polar_longitudinal_frequency_cm-1": 1095, "lines": [{"frequency_cm-1": 131, "symmetry": "A2", "relative_intensity": null, "raman_active": true, "kinetic_energy": "Zn 91%"}, {"frequency_cm-1": 526, "symmetry": "A1 (∥ c)", "relative_intensity": 51, "raman_active": true, "kinetic_energy": "N 67%, P 31%"}, {"frequency_cm-1": 601, "symmetry": "B2 (∥ b)", "relative_intensity": 33, "raman_active": true, "kinetic_energy": "N 86%"}, {"frequency_cm-1": 611, "symmetry": "A1 (∥ c)", "relative_intensity": 48, "raman_active": true, "kinetic_energy": "N 68%, P 31%", "motion": "stretches P–N"}, {"frequency_cm-1": 623, "symmetry": "B1 (∥ a)", "relative_intensity": 27, "raman_active": true, "kinetic_energy": "N 75%, P 24%"}, {"frequency_cm-1": 708, "symmetry": "B2 (∥ b)", "relative_intensity": 21, "raman_active": true, "kinetic_energy": "N 75%, P 25%", "motion": "stretches P–N"}, {"frequency_cm-1": 852, "symmetry": "A1 (∥ c)", "relative_intensity": 34, "raman_active": true, "kinetic_energy": "N 91%", "motion": "stretches P–N"}, {"frequency_cm-1": 869, "symmetry": "B2 (∥ b)", "relative_intensity": 67, "raman_active": true, "kinetic_energy": "N 77%, P 23%", "motion": "stretches P–N"}, {"frequency_cm-1": 974, "symmetry": "B1 (∥ a)", "relative_intensity": 100, "raman_active": true, "kinetic_energy": "N 67%, P 33%", "motion": "stretches P–N"}, {"frequency_cm-1": 991, "symmetry": "A1 (∥ c)", "relative_intensity": 8, "raman_active": true, "kinetic_energy": "N 82%, P 18%", "motion": "stretches P–N"}], "all_absorbing_lines_cm-1": [141, 167, 179, 199, 202, 212, 264, 291, 303, 412, 481, 505, 526, 532, 601, 611, 623, 640, 649, 708, 852, 869, 943, 974, 991], "their_relative_intensities": [0, 0, 0, 0, 1, 0, 13, 20, 17, 0, 6, 1, 51, 0, 33, 48, 27, 0, 0, 21, 34, 67, 6, 100, 8]}, "ground_state": {"method": "r²SCAN", "program": "dft", "energy_above_hull_meV_per_atom": 0, "magnetic_order": "none"}, "notes_on_the_results": {"notes": ["The Born charges, as means over directions and each element's atoms, are 2.06 for Zn, 3.70 for P and −2.61 for N."]}, "run_times": {"this_property": ["r²SCAN DFPT Γ-point phonons, permittivity and Born charges with their ground state (12 atoms, 72 k-points, 288-point k-mesh for the field's response in a reduced basis): 2.0 min on 16 vCPUs (AMD EPYC)."]}}